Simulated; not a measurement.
{"formula": "CaTa2O6", "space_group": "Pnma", "property": "pair of antisites", "of": {"defect": "Ca and Ta on each other's sites", "charge": 0}, "method": {"name": "r²SCAN supercell, relaxed in a fixed cell", "program": "dft", "known_error": "It wasn't checked against measurement; in seven tests a larger cell changed it by up to 0.34 eV, and may change it by more where the two atoms aren't neighbours or leave their sites."}, "notes": ["Two nearby atoms of unlike elements, from among Ca and Ta, were exchanged in a supercell of 72 atoms that repeats every 9.2 Å, and all atoms were relaxed in the fixed cell.", "Only the neutral defect was calculated, though in a crystal with a gap a charged one may cost less.", "The values leave out spin–orbit coupling.", "The remaining notes are on the crystal's structure and ground state.", "In a wide-gap oxide of Ti, V, Nb, Ta, Mo or W, the gap in r²SCAN is typically 0 to 15% below the measured edge of absorption, by our tests."], "values": {"energy_to_exchange_two_nearby_atoms_eV": 3.8}, "structure": {"cell": {"a": 11.095, "b": 7.505, "c": 5.362}, "sites": [["Ca", "4c", 0.0418, 0.25, 0.0417], ["Ta", "8d", 0.1412, 0.5056, 0.5378], ["O", "4c", 0.1448, 0.25, 0.4479], ["O", "4c", 0.378, 0.25, 0.1629], ["O", "8d", 0.024, 0.5406, 0.2711], ["O", "8d", 0.2123, 0.061, 0.8702]], "relaxed_in": "r²SCAN", "starting_structure": "a measured one from the Crystallography Open Database"}, "ground_state": {"method": "r²SCAN", "program": "dft", "energy_above_hull_meV_per_atom": 0, "magnetic_order": "none"}, "notes_on_the_results": {"notes": ["The cheapest pair is Ca–Ta (3.55 Å), whose exchange takes 3.80 eV.", "The mean distance to the atoms that were nearest to each site goes from 2.47 to 2.23 Å with Ta on Ca's site (8 O, which end at 1.85 to 2.77 Å) and from 1.99 to 2.27 Å with Ca on Ta's site (6 O, which end at 2.14 to 2.40 Å). The distances that shorten by 0.4 Å or more, to under 3.6 Å, are 1 O–Ta from 2.41 to 1.85 Å, 1 O–Ta from 2.51 to 2.10 Å, 2 O–O from 3.12 to 2.68 Å, 1 O–O from 3.78 to 2.88 Å, 1 O–O from 3.49 to 2.89 Å, 1 O–O from 3.49 to 3.06 Å and 1 more, which may include new bonds. One O atom moves by 0.7 Å.", "The crystal's gap in r²SCAN is 4.09 eV, and the swap leaves no level deep in it, and no free electrons or holes. Its filled levels lie up to about 0.2 eV above the valence band.", "A learned potential (PET-OMat) gave DFT its first guesses, and found no other low minimum by pushing the atoms around this pair, leaving aside any in which it goes back. Also relaxed: Ca–Ta (3.46 Å), 0.11 eV higher; Ca–Ta (3.49 Å), 0.40 eV higher; Ca–Ta (3.97 Å), 0.47 eV higher."]}, "run_times": {"this_property": ["The learned potential PET-OMat, relaxations of a supercell with an antisite pair (72 atoms, 4 defect positions): 59 s on 16 vCPUs (Intel Xeon).", "r²SCAN relaxation in a fixed cell, 5 runs (72 atoms, 8 k-points): from 37 s to 62 s (both of those: 6 steps) on 16 vCPUs (AMD EPYC), summing to 3.8 min.", "r²SCAN single point, 10 runs (72 atoms): from 33 s to 70 s (both of those: 8 k-points, spin-polarised) on 16 vCPUs (AMD EPYC), summing to 6.8 min.", "r²SCAN single point, 2 runs (36 atoms): 16 s (16 k-points) and 22 s (32 k-points) on 4 vCPUs (AMD EPYC).", "Together these used 3.1 vCPU-hours.", "Its runs, timed or not, include those on the perfect crystal."]}}